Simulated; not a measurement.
{"formula": "TlAg2RhCl8", "space_group": "P2/m", "property": "band gap", "method": {"name": "HSE06, without phonons or spin–orbit coupling, but for the values that name the coupling", "program": "dft", "known_error": "In our tests on 13 compounds of Ru, Rh or Os without moments, to which it gave under 2.3 eV, HSE06's gap was always wider than the measured one, by 0.35 eV on average."}, "notes": ["The change that spin–orbit coupling makes to the gap is from HSE06 made self-consistent with it.", "In our tests on five halides of Tl or Pb, HSE06's gap with the coupling was 0.4 to 1.0 eV narrower than the measured one."], "caution": "The crystal's structure or ground state is in some doubt; see the notes after the results.", "values": {"band_gap_eV": 1.3, "gap_type": "direct", "valence_top_at": "Γ", "conduction_bottom_at": "Γ", "least_direct_gap_eV": 1.3, "band_gap_with_spin_orbit_eV": 1.31, "least_direct_gap_with_spin_orbit_eV": 1.31}, "structure": {"cell": {"a": 5.925, "b": 7.628, "c": 6.215, "beta": 92.55}, "sites": [["Tl", "1a", 0, 0, 0], ["Ag", "2l", 0.5, 0.2652, 0.5], ["Rh", "1b", 0, 0.5, 0], ["Cl", "2m", 0.2601, 0, 0.3392], ["Cl", "2n", 0.232, 0.5, 0.319], ["Cl", "4o", 0.2248, 0.2798, 0.855]], "relaxed_in": "r²SCAN+rVV10", "starting_structure": "a calculated one from the Alexandria database"}, "ground_state": {"method": "r²SCAN+rVV10", "program": "dft", "energy_above_hull_meV_per_atom": 30, "band_gap_eV": 0.51, "band_gap_with_spin_orbit_eV": 0.52, "magnetic_order": "none"}, "notes_on_the_results": {"notes": ["The coupling changes the ground state's gap by at most a third, and on average narrows its direct gaps by under a third of the least one, so the bands are taken not to be inverted by it.", "The remaining notes are on the crystal's structure and ground state.", "The crystal's strongest bonds, judged by their lengths, formed layers before its relaxation, and now form a three-dimensional network."]}, "run_times": {"this_property": ["HSE06 single point with band energies, 3 runs (12 atoms, bands at 8 k-points): from 14 s (60 k-points) to 31 s (36 k-points) on 16 vCPUs, summing to 65 s.", "HSE06+SOC single point (12 atoms, 36 k-points): 3.3 min on 16 vCPUs (Intel Xeon).", "Together these used 70 vCPU-minutes."]}}